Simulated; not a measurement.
{"fragment": "CH3C(CH2)(CH3)N", "formula": "C4H8N", "face": "tetragonal MoSi₂(112)", "about": "Part of a network of reactions for the thermal atomic layer deposition of MoSi2 on itself. The slab was cut from the crystal at rev-vdW-DF2's lattice (a = 3.215, c = 7.867 Å), and is 8.3 Å thick, with its lowest 57% of atoms held and Si outermost. In rev-vdW-DF2 it had the lowest surface energy of 19 endings of 9 low-index faces that aren't polar, each in its smallest cell, at chemical potentials midway between those of the film's equilibria with its two neighbouring solids. In rev-vdW-DF2's tests of this slab with Cl, CO and an adatom, a finer k-mesh than the energies' moved an energy of adsorption by up to 0.02 eV (1.8%), a wider cell (where the site was the same) by 0.03 eV (2.3%), and more held layers by 0.09 eV (7.4%), where the percentages are of those energies' mean size. Its outer atoms shift off their symmetric places, in patterns that lie within 0.02 eV a cell of one another. The film is taken to be this form of the crystal, though it may grow in another, or be amorphous.", "method": "Plane-wave PAW DFT. rev-vdW-DF2 made the structures and vibrations, from starts that learned potentials proposed, and r²SCAN+rVV10, optB88-vdW and RPBE are single points on those structures. optB88-vdW is close kin to rev-vdW-DF2, so their agreement shows little, and RPBE has no dispersion, so it binds large fragments too weakly. A star marks what is adsorbed. Each fragment is alone in its cell on a clean face, where a film that grows is crowded and rough. Energies are electronic, with no zero-point energy unless they say so. The slab is Mo24Si60, with its lowest 48 atoms held, in a cell of 1.24 nm² by 25 Å, with a dipole correction. Its k-mesh is 2×2 shifted for structures and 3×3 for energies, which are extrapolated from a Gaussian smearing of 0.2 eV. Each energy had a search for lower electronic states. rev-vdW-DF2's also tested for a magnet, and the other methods have spin only where it found one. Free molecules and solids were relaxed in rev-vdW-DF2 too, in cells and meshes of their own, and each method has one cutoff for them and the slab. Atoms count as bonded within 1.22 times the sum of their covalent radii plus 0.1 Å, and hollows of different stacking aren't told apart. Wavenumbers are with the slab held still, so by the reduced mass the stretch of a bond to one of its atoms is too low, by up to about half where that atom is much the lighter.", "search": "The learned potential PET-MAD relaxed 112 starts, which were made by docking it at random sites. It then tried 96 changes to the lowest. Another learned potential relaxed 144 more starts. DFT relaxed 5 of the proposed structures.", "known_errors": ["Against 9 binding energies of H, O and small molecules on Ru, Rh and Ir, derived from measurements, the mean absolute error was 0.33 eV (29% of the mean size) in rev-vdW-DF2, 0.49 (43%) in r²SCAN+rVV10, 0.33 (29%) in optB88-vdW and 0.29 (25%) in RPBE. In rev-vdW-DF2, all of them were too strong. RPBE's error is mostly that of NH₃ and two alkanes, which it binds too weakly or not at all. In rev-vdW-DF2, 7 differences between them of over 0.2 eV (0.61 on average) were 25% off, and 100% had the right sign. So rev-vdW-DF2 missed our pass mark (0.2 eV and 25%, with differences under 50% off and 85% right in sign). Trends between faces are barely tested. No measured case had a halogen, a precursor or a large ligand, or was on Mo or a compound.", "A random 75 early fragments were searched again, about three times as hard and from another seed. In rev-vdW-DF2 that found a state over 0.1 eV lower (3% of a mean formation energy) in 6 of them, by at most 0.8 eV. The larger ones among them had had about 50 to 65 starts on PET-MAD, where later ones have 112."], "first_starts_that_became_something_else_on_PET-MAD": {"cyclo[C(CH3)2CH2N]*": 24, "CH3C(CH2)NCH3*": 8, "CH3C(CH3)NCH2*": 6, "cyclo[C(CH3)2CHN]* + H*": 1}, "formation_energy_eV": {"reaction": "4 CH4(g) + NH3(g) → CH3C(CH2)(CH3)N* + 5.5 H2(g)", "rev-vdW-DF2": 1.82, "r²SCAN+rVV10": 2.16, "optB88-vdW": 1.72, "RPBE": 3.68, "range": "1.96 eV, 84% of their mean size (0.44 eV without RPBE)", "signs": "agree"}, "in_rev-vdW-DF2": {"bonded": "C to 1 Si; N to 1 Mo and 2 Si", "bonds_to_the_slab_Å": {"C1–Si(s)": [1.95], "N13–Si(s)": [1.83, 1.87], "N13–Mo(s)": [2.23]}, "own_bonds_Å": {"C1–C4": 1.55, "C4–C5": 1.53, "C4–C9": 1.53, "C4–N13": 1.54}, "bader_charge_e": -1.97, "bader_charges_e": {"C1": -0.61, "C4": 0.3, "C5": 0.01, "C9": 0.02, "N13": -1.73}, "work_function_eV": {"clean": 4.58, "with_it": 4.02}, "d_band_centre_of_the_bonded_atoms_when_clean_eV": -0.28, "largest_move_of_a_slab_atom_Å": 0.76, "poses_and_their_eV_above_it_on_the_structures_mesh": [["C to 1 Si; N to 1 Mo and 2 Si", 0.0], ["C to 1 Si; N to 1 Mo and 2 Si", 0.22], ["C to 1 Si; N to 2 Si", 0.33]], "structure_Å": "C1 0.00 0.00 1.84; H2 -0.92 0.61 1.89; H3 -0.02 -0.69 2.69; C4 1.25 0.91 1.95; C5 2.39 0.09 2.55; H6 3.33 0.67 2.62; H7 2.59 -0.83 1.97; H8 2.12 -0.21 3.58; C9 0.96 2.12 2.84; H10 0.13 2.72 2.44; H11 0.68 1.79 3.86; H12 1.85 2.76 2.92; N13 1.69 1.46 0.58; Si(s) -0.14 -0.93 0.13; Mo(s) 1.71 0.13 -1.22; Si(s) 0.77 2.68 -0.42; Si(s) 3.48 1.61 0.06"}, "notes_on_the_results": {"doubts": ["It moves an atom of the slab by 0.76 Å, so it doesn't simply lie on the face as that was cut."]}, "run_times": ["a search for a fragment's poses with the learned potential PET-MAD (97 atoms): 769 s on 16 vCPUs (AMD EPYC).", "relaxations with a learned potential, and not DFT (97 atoms): 10 s on one shared H100.", "rev-vdW-DF2 relaxation of a slab, 6 runs (84 to 97 atoms): 23 to 138 s each on 16 vCPUs (AMD EPYC, Intel Xeon).", "rev-vdW-DF2 single point on a slab, with a search for lower electronic states, 3 runs (84 to 97 atoms): 16 to 206 s each on 16 vCPUs (AMD EPYC).", "r²SCAN+rVV10 single point on a slab, with a search for lower electronic states, 2 runs (84 to 97 atoms): 92 to 177 s each on 16 vCPUs (AMD EPYC).", "optB88-vdW single point on a slab, with a search for lower electronic states, 2 runs (84 to 97 atoms): 29 to 35 s each on 16 vCPUs (AMD EPYC).", "RPBE single point on a slab, with a search for lower electronic states, 2 runs (84 to 97 atoms): 34 to 41 s each on 16 vCPUs (AMD EPYC).", "rev-vdW-DF2 force constants of an adsorbate by finite differences in the DFT code, 3 runs (97 atoms): 241 to 1,152 s each on 16 vCPUs (AMD EPYC, Intel Xeon)."]}